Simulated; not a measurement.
{"formula": "Ca2ZnSbP", "space_group": "P2_1/m", "property": "orbital make-up of the electronic states", "method": {"name": "r²SCAN+rVV10, with Löwdin's projections of the states", "program": "our DFT code", "known_error": "In our tests on 61 crystals, our DFT code and VASP agreed within 0.05 eV on a centre and 1 point on a share nine times in ten, but another choice of orbitals often changes a share by 10 to 60% of itself, and typically moves a centre by 0.1 eV, or by 0.3 for an early metal's d and 0.7 for a metal's p."}, "notes": ["Our DFT code projects the states on free atoms' orbitals, made orthogonal by Löwdin's method, and our own script averages over energy, so counts and shares are approximate.", "A shell's centre is the mean energy of the middle 80% of its filled states, over all its element's atoms, and its marks are the means around their 10% and 90% points. Its count includes its share of the bonds, so a formally empty shell has one too.", "In our tests against measurement (in arXiv:1505.05245 and arXiv:2007.11150), r²SCAN put the d states of Zn and Cd 1.6 to 3.2 eV too high.", "Energies are from the valence-band top, and states are counted down to −17 eV. A shell may have gaps between its marks, so its centre is a mean and needn't be a level. Weight in a distant band can pull a mark far out, and the centre too.", "The shares of the highest filled and the lowest empty state are means over any states that are degenerate with them. Those within 0.3 eV can differ, since a flatter band nearby can outweigh that state.", "The rest of the states lies in shells that aren't named, such as most elements' outer s, or in no orbital, as between the atoms. Most metals' empty p shells aren't projected on, so their neighbours' counts and shares take in part of that weight.", "The empty d shell of Ca is projected on for the shares, and not for the counts.", "The d shell of Ca is wide enough to take in part of the neighbours' states, so its weight in the filled states can be too high.", "These states are calculated without spin–orbit coupling, which would split Sb 5p.", "The remaining notes are on the crystal's structure and ground state.", "Without spin–orbit coupling, a narrow gap in r²SCAN+rVV10 of a compound of Sb, Te, Hg or Tl can be too wide as well as too narrow."], "values": {"filled_shells": {"Zn 3d": {"electrons_per_atom": 10.0, "centre_eV": -7.61, "lower_mark_eV": -7.9, "upper_mark_eV": -7.4}, "Sb 5s": {"electrons_per_atom": 1.8, "centre_eV": -9.36, "lower_mark_eV": -10.1, "upper_mark_eV": -5.9}, "Sb 5p": {"electrons_per_atom": 4.8, "centre_eV": -2.3, "lower_mark_eV": -4.6, "upper_mark_eV": -1.1}, "P 3p": {"electrons_per_atom": 4.9, "centre_eV": -2.16, "lower_mark_eV": -4.0, "upper_mark_eV": -1.1}}, "shares_within_0.3_eV_of_the_valence_band_top_percent": {"Sb 5p": 55, "P 3p": 32, "Ca 3d": 6, "Zn 3d": 3, "Sb 5s": 1, "the rest": 3}, "shares_within_0.3_eV_of_the_conduction_band_bottom_percent": {"Ca 3d": 58, "Sb 5p": 3, "P 3p": 3, "the rest": 35}, "shares_of_the_highest_filled_state_percent": {"Sb 5p": 60, "P 3p": 33, "Zn 3d": 3, "Ca 3d": 2, "the rest": 3}, "shares_of_the_lowest_empty_state_percent": {"Ca 3d": 58, "Sb 5p": 2, "P 3p": 2, "the rest": 38}}, "structure": {"cell": {"a": 7.346, "b": 4.26, "c": 8.745, "beta": 106.33}, "sites": [["Ca", "2e", 0.1788, 0.25, 0.3925], ["Ca", "2e", 0.2184, 0.25, 0.9718], ["Zn", "2e", 0.5114, 0.25, 0.734], ["Sb", "2e", 0.7028, 0.25, 0.3032], ["P", "2e", 0.8297, 0.25, 0.8224]], "relaxed_in": "r²SCAN+rVV10", "starting_structure": "a calculated one from the Alexandria database"}, "ground_state": {"method": "r²SCAN+rVV10", "program": "our DFT code", "energy_above_hull_meV_per_atom": 44, "magnetic_order": "none"}, "run_times": {"this_property": ["Our DFT code, r²SCAN+rVV10 single point with density of states, 2 runs (10 atoms, 112 k-points, 728-point k-mesh for the density of states): 25 to 26 s each on 16 vCPUs (AMD EPYC).", "Of these, the runs added for the analysis of the shells (methods run: r²SCAN+rVV10) used 6.7 vCPU-minutes.", "Of these, the runs added for the analysis of the band edges (methods run: r²SCAN+rVV10) used 6.9 vCPU-minutes.", "A calculation may also rest on runs that weren't added for it."]}}